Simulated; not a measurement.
{"material": "amorphous SiO₂/largely crystalline HfO₂ with an oxide layer of 75% Li and 25% Ta", "family": "dipole layers between amorphous silica and largely crystalline hafnia", "design": {"dopant": "Ta", "codopant": "Li", "share": 75}, "added_cations_1e14_per_cm2": {"Li": 5.44, "Ta": 1.81}, "method": "Learned potentials made this structure. NEP89 quenched the two films, and PET-MAD relaxed them, and then, with every mass set to 25 u, melted the middle of the stack at 5000 K, held it at 3200 K for 4.5 ps, cooled it to 1400 K in 9 ps and then to 100 K, and relaxed it. r²SCAN at 500 eV (PAW, Γ point, dipole correction) then relaxed it for up to 12 steps, towards 0.12 eV/Å. Atoms tagged 0 stayed where the potentials put them, and those tagged 2 moved as one body. The undoped stacks' and crystalline oxides' values were calculated beforehand in the DFT code, with the same PAW files. A threshold shift is the vacuum step of a blank, which is the same stack with a layer of HfO₂, less this stack's.", "check_against_measurements": "This method missed its check: for six elements, differences between mean shifts were 0.32 V off, where 0.25 was allowed and predicting no change gives 0.44. That supports a large change's direction, and not its size. The other quantities are unchecked. No measured shift was compared for Li.", "limits": "There is no silicon channel, gate metal or fixed charge, and the layer was put at the interface by hand. The potentials have no explicit long-range electrostatics. PET-MAD's energies favour large dipoles more than r²SCAN's do, so it probably exaggerates differences between layers. The slab's free faces can set its gap. The melt's height is fixed by an assumed volume for each oxide, which the added thickness mostly repeats.", "note": "This is one small glass. Its step scatters from glass to glass by 0.6 to 1.2 V, depending on the layer, so only the mean of many is a prediction. A state's shares are as the DFT code divides it among the atoms, and another division would give other shares.", "zero_of_the_shifts": "The blank only adds HfO₂ to HfO₂, which should shift nothing, yet its vacuum step lies 0.26 ± 0.05 V from that of the stack with no layer, for an unknown cause. So the zero of these shifts is unsure by about that much, and those from the blank were mostly more negative than the measured ones.", "threshold_shift_of_all_cells_V": {"mean": -0.899, "standard_error": 0.077, "cells": 127, "mean_from_the_stack_with_no_layer": -0.644}, "r2SCAN": {"vacuum_step_hafnia_less_silica_eV": 0.047, "slab_gap_eV": 3.97, "highest_filled_state_shares": {"Si": 0.0, "O": 0.95, "Hf": 0.04, "Ta": 0.0, "Li": 0.0}, "lowest_empty_state_shares": {"Si": 0.03, "O": 0.32, "Hf": 0.05, "Ta": 0.6, "Li": 0.0}, "threshold_shift_V": -2.189, "largest_force_left_eV_per_angstrom": 0.815, "dopants": {"Li": {"effective_coordination_number": 3.29, "oxygen_bond_angstrom": 1.993, "share_of_its_oxygens_on_Si": 0.56, "share_of_its_oxygens_on_Hf": 0.78}, "Ta": {"effective_coordination_number": 5.29, "oxygen_bond_angstrom": 1.979, "share_of_its_oxygens_on_Si": 0.27, "share_of_its_oxygens_on_Hf": 0.73}}, "Si_O_Si_bridges": 43, "oxygens_on_one_Si": 10, "O_O_bonds": 0}, "structure_from_the_learned_potentials": {"cell_angstrom": [10.5, 10.5, 28.0], "elements": "Si Si O O O Si O Si Si O O Si O O Si O O O O O O Si O O Si Si Si Si O O O Si O O O O Si O Si O O O O O Si O O O Si O O Si O Si O O Si O O O Si O Si O O O O O Si O Si O Hf O Hf O O O O O O O O O Hf Hf Hf Hf O O O O O O O Hf Hf Hf O O O O O Hf Hf O O O O Hf O Hf O O O Hf O Hf Hf O Hf O O Hf O O O O Hf Hf Hf O Hf O O O O O Hf O Hf O O O Ta O O O O O Ta O O Li Li Li Li Li Li O", "tags": "1101001110111000010010110100001001100010000000110111110001011111001110111111111111212121212221121122212222212222121221221212122121211121211112221111111111111111", "positions_angstrom": [[8.259, 4.864, 13.25], [5.728, 7.516, 9.507], [6.332, 1.3, 5.209], [3.122, 4.976, 12.292], [5.314, 8.679, 8.417], [4.929, 1.329, 6.063], [4.484, 1.903, 11.067], [8.266, 3.493, 10.549], [1.895, 10.308, 13.601], [9.841, 3.925, 6.936], [6.808, 2.858, 10.85], [7.646, 9.401, 10.502], [0.922, 3.803, 11.49], [1.359, 10.039, 5.456], [8.41, 9.022, 7.403], [3.289, 8.158, 5.636], [5.456, 6.79, 6.432], [7.376, 6.13, 13.729], [3.045, 9.826, 7.649], [9.927, 9.384, 6.974], [4.52, 6.562, 10.041], [8.284, 3.799, 7.398], [1.756, 1.458, 10.667], [0.862, 6.37, 12.073], [10.483, 0.13, 6.101], [6.203, 2.758, 13.915], [7.74, 1.018, 5.984], [6.879, 6.454, 7.127], [4.402, 2.863, 6.143], [0.426, 1.409, 6.971], [0.709, 9.718, 12.587], [3.821, 6.833, 6.415], [3.861, 0.31, 5.373], [4.688, 7.482, 16.936], [8.444, 4.74, 11.6], [8.003, 7.577, 6.798], [0.567, 2.962, 7.363], [3.082, 6.84, 7.894], [0.562, 2.573, 10.517], [7.867, 2.301, 6.97], [8.279, 9.181, 8.995], [9.19, 0.723, 5.23], [6.716, 6.516, 8.746], [3.444, 5.372, 5.789], [4.472, 10.071, 8.422], [1.948, 3.514, 6.788], [6.722, 0.248, 10.569], [3.879, 10.314, 9.935], [2.856, 9.693, 6.019], [5.068, 3.753, 13.361], [9.227, 0.121, 14.105], [3.429, 5.812, 9.06], [6.538, 8.172, 10.769], [6.083, 1.518, 11.361], [8.104, 3.951, 8.99], [0.556, 2.949, 8.981], [3.469, 4.04, 6.738], [0.388, 7.749, 17.027], [7.447, 10.14, 6.765], [9.75, 8.062, 13.869], [10.249, 0.958, 15.185], [3.082, 0.241, 12.524], [1.786, 5.162, 11.463], [9.742, 5.072, 13.956], [3.98, 4.497, 8.244], [5.157, 0.792, 7.597], [2.124, 5.479, 9.914], [9.447, 2.355, 10.805], [3.217, 0.827, 11.033], [7.414, 4.981, 6.702], [9.672, 9.489, 13.048], [8.698, 9.366, 11.727], [7.647, 6.236, 18.639], [9.363, 5.206, 18.806], [7.61, 1.045, 18.752], [7.645, 7.563, 17.071], [2.686, 3.759, 15.31], [6.241, 1.398, 12.954], [6.14, 8.702, 15.402], [5.88, 2.504, 19.129], [2.657, 5.284, 18.291], [9.4, 2.498, 19.104], [2.383, 9.455, 22.782], [5.776, 5.244, 18.619], [2.381, 2.77, 21.256], [2.235, 3.638, 17.215], [5.88, 8.019, 21.262], [9.296, 8.941, 17.45], [4.131, 6.616, 20.776], [7.614, 2.424, 17.328], [9.382, 9.451, 22.787], [7.63, 9.138, 20.969], [2.38, 1.394, 22.729], [7.659, 4.922, 16.851], [5.975, 2.268, 15.404], [4.133, 0.105, 22.354], [3.752, 5.066, 14.319], [9.406, 3.613, 17.336], [2.381, 6.645, 22.732], [0.631, 9.138, 20.966], [0.634, 6.617, 20.775], [2.364, 2.486, 19.162], [0.631, 3.888, 20.964], [5.881, 2.771, 21.257], [7.632, 0.104, 22.355], [2.379, 4.203, 22.783], [7.629, 6.618, 20.776], [0.692, 2.366, 17.224], [4.13, 1.367, 20.773], [7.632, 5.354, 22.355], [0.634, 1.366, 20.771], [9.381, 2.77, 21.256], [0.525, 4.892, 17.015], [5.882, 4.199, 22.786], [9.442, 10.407, 18.866], [4.131, 5.354, 22.357], [7.632, 1.366, 20.772], [6.308, 6.656, 15.49], [0.632, 5.354, 22.354], [9.382, 6.641, 22.729], [0.689, 1.051, 18.708], [4.132, 3.889, 20.968], [2.384, 7.642, 19.138], [9.381, 8.02, 21.26], [2.322, 0.003, 18.397], [4.134, 9.141, 20.965], [9.381, 1.39, 22.725], [10.494, 10.394, 16.43], [2.382, 8.021, 21.259], [4.056, 1.072, 18.65], [0.632, 0.105, 22.352], [5.139, 4.987, 15.892], [4.122, 6.61, 18.679], [5.86, 10.459, 18.917], [5.881, 9.448, 22.791], [4.093, 2.566, 17.254], [9.382, 4.201, 22.784], [2.003, 6.327, 14.636], [5.961, 3.62, 17.293], [9.396, 2.253, 15.55], [0.675, 6.412, 18.485], [5.882, 1.389, 22.724], [7.632, 3.889, 20.966], [5.878, 6.64, 22.732], [5.863, 9.122, 17.314], [5.91, 7.87, 19.081], [7.587, 10.18, 17.093], [2.471, 9.327, 14.689], [7.653, 3.466, 13.728], [4.507, 10.347, 16.873], [0.391, 6.545, 13.873], [4.832, 6.812, 14.07], [9.336, 7.731, 19.11], [4.416, 3.771, 11.676], [4.332, 1.375, 15.729], [6.047, 7.072, 12.665], [4.118, 8.454, 14.944], [1.792, 9.314, 16.58], [7.648, 1.3, 15.757], [1.158, 1.095, 14.332]]}, "structure_after_r2SCAN": {"cell_angstrom": [10.5, 10.5, 28.0], "elements": "Si Si O O O Si O Si Si O O Si O O Si O O O O O O Si O O Si Si Si Si O O O Si O O O O Si O Si O O O O O Si O O O Si O O Si O Si O O Si O O O Si O Si O O O O O Si O Si O Hf O Hf O O O O O O O O O Hf Hf Hf Hf O O O O O O O Hf Hf Hf O O O O O Hf Hf O O O O Hf O Hf O O O Hf O Hf Hf O Hf O O Hf O O O O Hf Hf Hf O Hf O O O O O Hf O Hf O O O Ta O O O O O Ta O O Li Li Li Li Li Li O", "tags": "1101001110111000010010110100001001100010000000110111110001011111001110111111111111212121212221121122212222212222121221221212122121211121211112221111111111111111", "positions_angstrom": [[8.546, 4.849, 13.182], [5.692, 7.493, 9.492], [6.332, 1.3, 5.209], [3.235, 4.707, 12.098], [5.314, 8.679, 8.417], [4.929, 1.329, 6.063], [4.547, 1.798, 11.138], [8.338, 3.446, 10.523], [1.858, 9.898, 13.331], [9.841, 3.925, 6.936], [6.846, 2.829, 10.756], [7.595, 9.361, 10.458], [0.887, 3.835, 11.477], [1.359, 10.039, 5.456], [8.41, 9.022, 7.403], [3.289, 8.158, 5.636], [5.456, 6.79, 6.432], [7.538, 6.064, 13.526], [3.045, 9.826, 7.649], [9.927, 9.384, 6.974], [4.5, 6.54, 10.024], [8.284, 3.799, 7.398], [1.834, 1.491, 10.732], [1.146, 6.345, 12.365], [10.483, 0.13, 6.101], [6.483, 2.682, 13.712], [7.74, 1.018, 5.984], [6.879, 6.454, 7.127], [4.402, 2.863, 6.143], [0.426, 1.409, 6.971], [0.656, 9.63, 12.233], [3.821, 6.833, 6.415], [3.861, 0.31, 5.373], [4.654, 7.213, 16.564], [8.622, 4.689, 11.531], [8.003, 7.577, 6.798], [0.567, 2.962, 7.363], [3.082, 6.84, 7.894], [0.603, 2.577, 10.533], [7.867, 2.301, 6.97], [8.279, 9.181, 8.995], [9.19, 0.723, 5.23], [6.716, 6.516, 8.746], [3.444, 5.372, 5.789], [4.472, 10.071, 8.422], [1.948, 3.514, 6.788], [6.684, 0.205, 10.4], [3.871, 10.295, 9.907], [2.856, 9.693, 6.019], [5.359, 3.623, 13.083], [9.348, -0.057, 13.985], [3.375, 5.804, 9.077], [6.491, 8.146, 10.752], [6.165, 1.464, 11.274], [8.104, 3.951, 8.99], [0.556, 2.949, 8.981], [3.469, 4.04, 6.738], [0.308, 7.162, 16.289], [7.447, 10.14, 6.765], [9.83, 7.923, 13.697], [10.433, 0.706, 15.052], [3.146, -0.066, 12.445], [1.819, 5.167, 11.53], [9.932, 5.158, 14.015], [3.98, 4.497, 8.244], [5.157, 0.792, 7.597], [2.067, 5.545, 9.94], [9.487, 2.28, 10.77], [3.257, 0.761, 11.06], [7.414, 4.981, 6.702], [9.699, 9.306, 12.888], [8.613, 9.293, 11.675], [7.752, 5.85, 18.267], [9.5, 4.828, 18.489], [7.694, 0.622, 18.374], [7.687, 7.186, 16.704], [2.911, 3.209, 14.95], [6.582, 1.286, 12.807], [6.183, 8.405, 15.027], [5.997, 2.106, 18.77], [2.759, 4.86, 17.951], [9.556, 2.078, 18.707], [2.483, 9.037, 22.384], [5.886, 4.892, 18.296], [2.481, 2.352, 20.858], [2.354, 3.214, 16.84], [5.98, 7.601, 20.864], [9.319, 8.56, 17.024], [4.231, 6.198, 20.378], [7.735, 2.011, 16.993], [9.482, 9.033, 22.388], [7.731, 8.72, 20.571], [2.48, 0.976, 22.331], [7.803, 4.514, 16.592], [6.124, 2.094, 15.142], [4.233, -0.313, 21.956], [3.86, 4.708, 14.079], [9.497, 3.236, 16.989], [2.481, 6.227, 22.333], [0.731, 8.72, 20.568], [0.734, 6.199, 20.377], [2.433, 2.066, 18.76], [0.731, 3.47, 20.565], [5.981, 2.353, 20.858], [7.732, -0.314, 21.957], [2.479, 3.785, 22.385], [7.73, 6.2, 20.378], [0.85, 1.888, 16.776], [4.23, 0.949, 20.374], [7.732, 4.936, 21.957], [0.734, 0.948, 20.372], [9.482, 2.352, 20.858], [0.651, 4.455, 16.686], [5.983, 3.781, 22.387], [9.477, 9.965, 18.519], [4.231, 4.936, 21.959], [7.733, 0.948, 20.374], [6.352, 6.35, 15.162], [0.732, 4.936, 21.956], [9.482, 6.223, 22.331], [0.742, 0.615, 18.314], [4.232, 3.471, 20.57], [2.424, 7.235, 18.692], [9.482, 7.602, 20.862], [2.408, -0.414, 18.029], [4.234, 8.723, 20.567], [9.481, 0.972, 22.327], [10.609, 10.039, 16.241], [2.482, 7.603, 20.861], [4.118, 0.702, 18.272], [0.732, -0.313, 21.954], [5.235, 4.696, 15.667], [4.211, 6.208, 18.286], [5.908, 10.082, 18.482], [5.981, 9.03, 22.392], [4.224, 2.225, 16.95], [9.482, 3.783, 22.385], [2.323, 5.925, 14.767], [6.084, 3.244, 16.992], [9.531, 2.014, 15.252], [0.773, 5.967, 18.11], [5.982, 0.971, 22.325], [7.732, 3.471, 20.568], [5.979, 6.222, 22.333], [5.849, 8.797, 16.89], [5.983, 7.493, 18.68], [7.666, 9.784, 16.7], [2.107, 8.575, 14.263], [7.915, 3.44, 13.666], [4.503, 10.05, 16.42], [0.666, 6.593, 14.3], [4.928, 6.484, 13.756], [9.538, 7.335, 18.628], [4.674, 3.76, 11.407], [4.399, 1.26, 15.306], [6.21, 7.103, 12.527], [3.908, 7.826, 14.634], [2.113, 9.15, 16.343], [7.781, 0.932, 15.332], [1.374, 0.678, 14.252]]}, "run_times": ["melt and quench of 2 cells with the learned potential PET-MAD, 64 runs (160 atoms): 2,686 to 5,239 s each on 4 vCPUs (AMD EPYC, Intel Xeon).", "r²SCAN relaxation, 127 runs (160 atoms): 99 to 911 s each on 16 vCPUs (AMD EPYC, Intel Xeon).", "HSE06 single point, 3 runs (160 atoms): 622 to 738 s each on 16 vCPUs (Intel Xeon)."]}